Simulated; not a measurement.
{"series": "The residual resistivity of NiSi (MnP type) with Ru on sites of Ni", "what_changes": "their number", "about": "These values are gathered from the members' own records, and the series may have further members that aren't given here. A pair of members is compared in the methods that have both. The methods disagree on it if two put it in opposite orders, each by more than any stated margin, and it's otherwise too close to tell if one is within that margin. Signs are counted likewise. A percentage is null where the mean size is within the margin. Agreement between methods doesn't show that they're right.", "quantities": [{"quantity": "the residual resistivity, in µΩ·cm", "methods_and_checks": ["The Kubo–Greenwood formula on plane-wave DFT in VASP, with our own extrapolation from an added scattering rate η to none, in three random supercells of about 200 sites, with their atoms at rest after relaxations by a learned potential and then PBEsol. The cells' scatter leaves a value unsure by several per cent or more, in all the methods alike, so close members' order is unsure. We didn't calculate whether a crystal would hold so much disorder. We compared about 680 of our results with about 3 defects for each 100 sites, in PBEsol, with the dilute limit by another method and program, which they needn't match exactly. In hosts with ample carriers, about 530 defects with no spin gave a median of 0.99 times that limit, with four fifths between 0.78 and 1.22 times, and all between 0.3 and 2.5. Another 70 weak scatterers, whose limit is under 5 µΩ·cm, gave 0.8 to 2.3 times, and 34 that were run with spin 0.2 to 1.9. In semimetals and other hosts with few carriers, 46 gave 0.1 to 3.3 times. That leaves out the cases that we call unresolved and ten whose guests lay in another place, and no larger amount was compared. The functionals share these errors, so their spread is no bound on them. This method narrowly passed its lab check on crystals. r²SCAN (or PBEsol, for three with moments) was off by a factor of 1.32 on average, where our limit for passing is 1.35, against the measured residual resistivities of 21 crystals with 2 to 26% of vacancies or solutes. It gave 0.6 to 1.3 times the measured value, but 3.5 times for one nitride whose perfect crystal is unstable. It put in the right order all ten pairs that differ only in amount, and whose measured values differ by over 20%. None had interstitials or exchanged atoms, and none was of NiAl, TiN, Ru, Mo, Rh or Ir."], "members": [{"member": "3.1 for each 100 of all its sites, which is 6% of its Ni sites", "r²SCAN": 30.7, "PBEsol": 30.6, "LDA": 30.5}, {"member": "6.2 for each 100 of all its sites, which is 12% of its Ni sites", "note": "A cell changed its shape by 6%, which a film's surroundings might not allow.", "r²SCAN": 87.6, "PBEsol": 84.2, "LDA": 84.0}, {"member": "12.0 for each 100 of all its sites, which is 24% of its Ni sites", "note": "A cell changed its shape by 8%, which a film's surroundings might not allow. So it may no longer have the named structure.", "r²SCAN": 182.0, "PBEsol": 173.0, "LDA": 171.0}], "agreement": {"margin": 2.0, "all methods": {"on_each_member's_sign": {"agree": 3, "disagree": 0}, "on_each_pair's_order": {"agree": 3, "disagree": 0}}, "PBEsol against r²SCAN": {"on_each_member's_sign": {"agree": 3, "disagree": 0}, "on_each_pair's_order": {"agree": 3, "disagree": 0}, "mean_difference": -4.17, "mean_absolute_difference_as_percent_of_the_mean_size": 4.2, "mean_absolute_difference_in_changes_between_members_as_percent_of_their_mean_size": 5.9}, "LDA against r²SCAN": {"on_each_member's_sign": {"agree": 3, "disagree": 0}, "on_each_pair's_order": {"agree": 3, "disagree": 0}, "mean_difference": -4.93, "mean_absolute_difference_as_percent_of_the_mean_size": 4.9, "mean_absolute_difference_in_changes_between_members_as_percent_of_their_mean_size": 7.1}}}]}